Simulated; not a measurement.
{"formula": "Li2IrO3", "space_group": "C2/m", "property": "relaxed structure and ground state", "method": {"name": "PBE", "program": "dft", "in_general": "The crystal is relaxed with density functional theory in a plane-wave PAW code, using PBE, a GGA functional, with spin. DFT starts from a learned potential's guess (PET-MAD or PET-OMat) where that lies near the starting structure, and from the starting structure too where the guess goes far. A few collinear magnetic orders are tried wherever a moment survives, and the relaxation keeps the starting symmetry unless such an order lowers it. All this is at 0 K, for perfectly ordered crystals, without zero-point energy, spin–orbit coupling, a Hubbard U or long-range dispersion forces."}, "structure": {"cell": {"a": 5.347, "b": 8.495, "c": 5.225, "beta": 110.71}, "sites": [["Li", "2a", 0, 0, 0], ["Li", "2d", 0, 0.5, 0.5], ["Li", "4g", 0, 0.3376, 0], ["Ir", "4h", 0, 0.1553, 0.5], ["O", "4i", 0.2575, 0, 0.7617], ["O", "8j", 0.2562, 0.1747, 0.2811]], "relaxed_in": "PBE", "starting_structure": "a calculated one from the Open Quantum Materials Database", "before_relaxation": {"space_group": "C2/m", "cell": {"a": 5.083, "b": 8.891, "c": 5.096, "beta": 109.39}, "sites": [["Li", "2a", 0, 0, 0], ["Li", "2d", 0, 0.5, 0.5], ["Li", "4g", 0, 0.3411, 0], ["Ir", "4h", 0, 0.1682, 0.5], ["O", "4i", 0.2366, 0, 0.7368], ["O", "8j", 0.2483, 0.1704, 0.2579]]}}, "values": {"volume_Å3_per_atom": 9.25, "density_g_per_cm3": 7.6, "formation_energy_eV_per_atom": -1.399, "band_gap_eV": 0.25, "least_direct_gap_eV": 0.27, "magnetic_order": "none"}, "notes_on_the_results": {"notes": ["Relaxed Li₂IrO₃: space group C2/m, 12 atoms in the primitive cell, 9.25 Å³ per atom, 7.60 g/cm³", "Neighbours: Li1 has 6 O (2 at 2.16 and 4 at 2.19 Å) [LiO₆ octahedron, angles 85 to 95°]. Li2 has 6 O (4 at 2.04 and 2 at 2.19 Å) [LiO₆ octahedron, angles 87 to 93°]. Li3 has 6 O (2 at 2.00, 2 at 2.13 and 2 at 2.28 Å) [LiO₆ octahedron, uneven bonds, angles 84 to 99°]. Ir has 6 O (2 at 2.01, 2 at 2.04 and 2 at 2.08 Å) and 1 Ir at 2.64 Å [IrO₆ octahedron, angles 81 to 100°]. O1 has 4 Li (2 at 2.00, 1 at 2.16 and 1 at 2.19 Å) and 2 Ir at 2.04 Å. O2 has 2 Ir at 2.01 and 2.08 Å and 4 Li at 2.04 to 2.28 Å. The shortest Li–Li distance is 2.76 Å and Li–Ir 2.93 Å.", "Formation energy: −1.399 eV per atom, from bcc Li (space group Im-3m), fcc Ir (space group Fm-3m) and O₂ molecules.", "Magnetism: no moments. No lower state came from starting with parallel or opposed spins.", "Band gap (PBE): 0.25 eV, indirect, from a point near k = (0.4, 0.03, −0.57) to the zone-boundary point k = (0.5, 0.5, −0.5). The least direct gap is 0.27 eV, at the zone-boundary point k = (0.5, 0.5, −0.5). Here k is in the reciprocal axes of the conventional cell."]}, "run_times": {"this_calculation": ["PBE single point, 15 runs: from 3 s (12 atoms, 144 k-points, light settings) to 19 s (24 atoms, 72 k-points, spin-polarised, light settings) on 4 vCPUs, summing to 2.3 min.", "PBE single point (24 atoms, 64 k-points, spin-polarised, light settings): 5 s on 16 vCPUs (AMD EPYC).", "PBE relaxation, 2 runs (12 atoms, 360 k-points, spin-polarised, 16 steps): 17 to 23 s each on 16 vCPUs (AMD EPYC).", "PBE relaxation (12 atoms, 180 k-points, 2 steps): 14 s on 4 vCPUs (Intel Xeon).", "PBE single point with band energies (12 atoms, 6×6×6 k-mesh, bands at 303 k-points): 5 s on 16 vCPUs (AMD EPYC).", "PBE single point with band energies, 2 runs (12 atoms, 6×6×6 k-mesh): 11 s (bands at 36 k-points) and 13 s (bands at 34 k-points) on 4 vCPUs (Intel Xeon).", "Together these used 25 vCPU-minutes."]}}